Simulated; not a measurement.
{"formula": "Ce7Pt3", "space_group": "P6_3mc", "property": "a calculation that gave no result", "of": {"calculation": "relaxation and ground state"}, "method": {"name": "r²SCAN", "program": "dft"}, "structure": {"cell": {"a": 9.977, "c": 6.176}, "sites": [["Ce", "2b", "1/3", "2/3", 0], ["Ce", "6c", 0.1294, 0.8706, 0.1858], ["Ce", "6c", 0.4631, 0.5369, 0.4677], ["Pt", "6c", 0.1883, 0.8117, 0.7339]], "relaxed_in": null, "starting_structure": "a calculated one from the Materials Project"}, "notes_on_the_results": {"notes": ["It was stopped before it finished."]}, "run_times": {"relaxation_and_ground_state": ["r²SCAN single point (20 atoms, 36 k-points, spin-polarised): 13 min on 4 vCPUs (AMD EPYC).", "r²SCAN single point, 41 runs (spin-polarised): from 4.8 min to 79 min (both of those: 20 atoms, 96 k-points, light settings) on 16 vCPUs (AMD EPYC), summing to 25 h.", "r²SCAN single point, 13 runs (spin-polarised): from 16 min (20 atoms, 96 k-points, light settings) to 55 min (40 atoms, 48 k-points, light settings) on 32 vCPUs (AMD EPYC), summing to 6.4 h.", "r²SCAN single point, with its SCF unconverged (20 atoms, 36 k-points, spin-polarised): 15 min on 4 vCPUs (AMD EPYC).", "r²SCAN single point, with its SCF unconverged, 12 runs (spin-polarised): from 7.2 min (20 atoms, 96 k-points, light settings) to 62 min (20 atoms, 288 k-points) on 16 vCPUs, summing to 4.0 h.", "r²SCAN relaxation, 2 runs (20 atoms, spin-polarised): 8.3 min (45 k-points, 5 steps) and 35 min (96 k-points, 11 steps) on 16 vCPUs (AMD EPYC).", "r²SCAN relaxation, 2 runs (20 atoms, spin-polarised): 39 min (200 k-points, 4 steps) and 2.6 h (96 k-points, 7 steps) on 32 vCPUs (AMD EPYC).", "r²SCAN single point (20 atoms, 96 k-points, light settings): 38 s on 4 vCPUs (AMD EPYC).", "r²SCAN single point, 18 runs (spin-polarised): from 2.0 min (20 atoms, 96 k-points, light settings) to 20 min (40 atoms, 48 k-points, light settings) on 16 vCPUs (AMD EPYC), summing to 1.9 h.", "r²SCAN single point (40 atoms, 144 k-points, spin-polarised): 14 min on 32 vCPUs (AMD EPYC).", "r²SCAN relaxation, with its SCF unconverged, 2 runs (20 atoms, spin-polarised): 16 min (200 k-points) and 23 min (96 k-points) on 16 vCPUs (AMD EPYC).", "r²SCAN single point, stopped by an error (20 atoms, 96 k-points, spin-polarised, light settings): 22 min on 16 vCPUs (AMD EPYC).", "r²SCAN relaxation, 3 runs (spin-polarised): from 11 min (20 atoms, 96 k-points, 5 steps) to 23 min (40 atoms, 45 k-points, 6 steps) on 16 vCPUs (AMD EPYC), summing to 46 min.", "Together these used 846 vCPU-hours."]}}